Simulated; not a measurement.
{"formula": "Mg2GeO4", "space_group": "Fd-3m", "property": "point defect", "of": {"defect": "Gd on Mg's site"}, "method": {"name": "HSE06 supercell at one k-point, with the atoms held where r²SCAN left them after a search in PBEsol, and corrected for its size, with the 4f electrons of Gd held in the core, as many as Gd³⁺ has", "program": "VASP 6.6.1, with our DFT code for the band gap and the permittivities, and pydefect 0.10.1 for the correction", "known_error": "This sort of defect wasn't checked systematically, but donors' levels deeper than 0.1 eV were 0.3 eV from measured ones on average, and anion vacancies' 0.5 eV; any level at which the 4f shell of Gd gains or loses an electron is missing, and so is any charge that needs one."}, "notes": ["Charges from +1 to −1 were calculated, in a supercell of 84 atoms whose images lie 10.1 Å apart. There, at one mean-value k-point, away from Γ, VASP relaxed seven defect structures with PBEsol, and then, with r²SCAN, the best at each charge that the defect held. A relaxation stops, often at its first step in the second functional, once it is predicted to gain under 4 meV more in the first or 8 meV in the second, and that gain is counted. One that runs out of steps may have up to 50 meV left. The size correction (after Kumagai and Oba) uses a static permittivity of 8.0.", "The 4f electrons of Gd are held in the core, so any band edge, level or trapping that they would bring is left out.", "A DX centre isn't ruled out, since the search has missed that deep state of charge −1 in other such donors. Only the nearest neighbours are listed, so longer bonds may be left out.", "The remaining notes are on the crystal's structure and ground state.", "The measured crystal that matches it was made under high pressure, and may be only metastable at normal pressure.", "The gap in r²SCAN is typically 20 to 30% too narrow, by our tests."], "caution": "Some of these results are doubtful; see the notes after them.", "structure": {"origin_choice": 2, "cell": {"a": 8.248}, "sites": [["Mg", "16c", 0, 0, 0], ["Ge", "8b", 0.375, 0.375, 0.375], ["O", "32e", 0.2502, 0.2502, 0.2502]], "relaxed_in": "r²SCAN", "starting_structure": "a measured one from the Crystallography Open Database"}, "values": {"host_band_gap_eV": 5.22, "stable_charges": [1, 0], "further_charges_may_be_stable": true, "transition_levels": [{"charges": "+1/0", "above_valence_band_eV": 5.15, "below_conduction_band_eV": 0.07, "kind": "shallow donor"}]}, "ground_state": {"method": "r²SCAN", "program": "our DFT code", "energy_above_hull_meV_per_atom": 0, "magnetic_order": "none"}, "notes_on_the_results": {"notes": ["VASP then ran HSE06 on two of the defect's structures and on the perfect cell, with the atoms held. Those are the states that were stable in r²SCAN or might become so, and the hybrid hasn't tested any other charge. The valence-band top is the perfect cell's highest level, moved by r²SCAN's step from its k-point to the true top, and the gap of 5.2 eV is HSE06's by our DFT code.", "As the Fermi level rises through the gap, the defect's charge goes from +1 to 0. (+1/0) is shallow: no deeper state of its electron was found, and a hydrogen-like model with a calculated band mass of 0.35 free-electron masses binds it by roughly 0.074 eV. No negative state was found to be stable in the gap (but no starting structure put a second electron into the first one's distortion).", "Counting from the valence-band top, the study from r²SCAN's energies, in the same gap, has (+1/0) at 4.95 eV. That study's energy at a charge of 0 isn't plain r²SCAN's, whose self-interaction tends to spread a carrier. The trapped electron's energy is taken from its orbital, as calculated in the same structure without that carrier. Not all of that study's levels are settled.", "At a charge of +1, it has 6 O at 2.21 Å, where Mg had 6 O at 2.06 Å.", "A shallow level's depth isn't the hybrid's own, since the model takes its mass and permittivity from the study in r²SCAN. HSE06 often makes so wide a gap too narrow, by a few tenths of an eV or, in the widest, by over 2 eV, so levels may lie further from one edge or both than is given, and one just inside the true gap may be missed.", "The remaining notes are on the crystal's structure and ground state.", "Learned potentials relaxed some other structures of this formula and put them higher, and DFT didn't calculate them, so one may still be lower."]}, "run_times": {"this_property": ["Our DFT code, r²SCAN single point (14 atoms, 4×4×4 k-mesh): 2 s on 4 vCPUs (AMD EPYC).", "Our DFT code, HSE06 single point (14 atoms, 4×4×4 k-mesh): 8 s on 16 vCPUs (AMD EPYC).", "Our DFT code, r²SCAN single point with band energies (14 atoms, 5×5×5 k-mesh, bands at 4 k-points): 2 s on 4 vCPUs (AMD EPYC).", "Our DFT code, r²SCAN DFPT Γ-point phonons, permittivity and Born charges with their ground state (14 atoms, 4×4×4 k-mesh, 4×4×4 k-mesh for the field's response in a reduced basis): 1.7 min on 16 vCPUs (Intel Xeon).", "pydefect, finite-size charge corrections, 10 runs: 1 to 2 s each on 4 vCPUs, summing to 18 s.", "Its runs, timed or not, include those on the perfect crystal, and the semilocal search for the defect's structures."]}}